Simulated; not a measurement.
{"formula": "Ta5Mn", "space_group": "P4/mmm", "property": "magnetic ground state among collinear orders", "method": {"name": "r²SCAN", "program": "dft", "known_error": "On metals of V to Ni other than oxides and halides in our tests, it told rightly whether a magnet has a net moment or is an antiferromagnet in 82 of 96, made strong magnets' net moments 14% too large on average, and gave moments to 13 of 22 that have no magnetic order. Its competing phases and elements may have used any of our builds. Put on one zero, their energies agreed within 0.13 meV per atom in nine of ten, but about one magnetic run in fifty ended in another state."}, "notes": ["The values leave out spin–orbit coupling."], "structure": {"cell": {"a": 3.18, "c": 9.949}, "sites": [["Ta", "1a", 0, 0, 0], ["Ta", "2g", 0, 0, 0.3507], ["Ta", "2h", 0.5, 0.5, 0.1721], ["Mn", "1d", 0.5, 0.5, 0.5]], "relaxed_in": "r²SCAN", "starting_structure": "a calculated one from the Alexandria database"}, "values": {"magnetic_order": "none", "kind_of_order_is_decided_in_this_method": true, "net_moment_μB_per_formula_unit": 0.0}, "ground_state": {"method": "r²SCAN", "program": "dft", "energy_above_hull_meV_per_atom": 52}, "notes_on_the_results": {"notes": ["No lower state came from starting with parallel or opposed spins."]}}